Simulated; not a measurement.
{"material": "amorphous Ge₀.₈Ga₀.₂O₁.₉ on GaN", "family": "amorphous insulators on GaN and silicon carbide", "design": {"channel": "GaN", "host": "Ge", "guest": "Ga", "share": 0.2, "nitrogen": 0}, "what": "one cell of amorphous Ge₀.₈Ga₀.₂O₁.₉", "formula": "Ga8Ge32O76", "method": "Quenched from the melt with the learned potential PET-MAD, which also gave the vibrations, and relaxed with its cell in r²SCAN (our DFT code). The gap with vibrations is from one snapshot, so its difference from the gap at rest is noisy. A gap is at Γ. It passes over one filled level for every 20 anions, and up to as many empty ones that are spread over fewer than ten atoms. The optical permittivity is from r²SCAN in VASP.", "check_against_measurements": {"summary": "Barriers for holes were compared with 18 photoemission values from three groups, mostly of simple oxides on GaN. A change of insulator within one group's values was 0.63 eV off, against 1.03 eV for predicting no change, but among the metal oxides alone it was hardly better than predicting no change. Barriers for electrons failed the same check (1.6 eV off, no better than no change), and oxynitrides, the interface's own dipole and the other properties are unchecked.", "properties": {"barrier for holes": {"bar": "missed, with an error in a change of 0.63 eV, where 0.5 was allowed and predicting no change gives 1.03", "least_change_taken_as_resolved": "0.65 eV"}}, "failed": {"barrier for electrons": "an error in a change of 1.63 eV, against a bar of 0.50 and 1.60 for predicting no change"}}, "known_limit": "Against 12 measured cases on GaN and SiC, ten of this method's conduction edges were within about 0.8 eV, as often high as low. MgO's was about 3 eV too low, and that of an oxide of Al and Ti 1.5 eV too high. So a change in the barrier for electrons between insulators was no better than predicting none.", "caveats": ["By our own rule, a cell is partly crystallised if its cations' strongest Bragg peak is over half a perfect crystal's. Glassy ones have 0.15 to 0.4 of it, and some lie between.", "The hybrid's gaps of these glasses can miss those of real films by about 2 eV either way. Silica's is 9.9 eV against a measured 8.9 (Afanas'ev and Stesmans, 2000), and MgO's barriers on GaN are 2.3 eV for holes and 0.1 for electrons, against a measured 1.2 and 2.8 (Supardan and colleagues, 2019)."], "quench_ps": 14.7, "partly_crystallised": false, "density_g_cm3": 3.727, "optical_permittivity_zz": 2.659, "gap_ev": {"r2scan": 3.522, "hse06": 4.737, "dielectric_dependent_pbe0": 6.832, "dielectric_dependent_pbe0_with_vibrations": 6.54}, "cations": {"Ga": {"anions_around": 4.5, "median_bond_angstrom": 1.893}, "Ge": {"anions_around": 4.062, "median_bond_angstrom": 1.747}}, "largest_force_left_ev_angstrom": 0.035, "structure_from_learned_potential": {"lattice_angstrom": [[12.266, 0.0, 0.0], [0.0, 12.266, 0.0], [0.0, 0.0, 12.266]], "sites_fractional": [["O", 0.4263, 0.9732, 0.2755], ["O", 0.4158, 0.0024, 0.6745], ["O", 0.219, 0.3782, 0.5068], ["O", 0.7169, 0.6976, 0.5792], ["Ge", 0.648, 0.6175, 0.6738], ["O", 0.5173, 0.0332, 0.8716], ["O", 0.1595, 0.322, 0.773], ["Ge", 0.0516, 0.9594, 0.3084], ["Ge", 0.869, 0.4139, 0.9834], ["Ge", 0.3935, 0.6161, 0.2937], ["O", 0.8612, 0.7254, 0.0929], ["Ga", 0.5354, 0.9814, 0.4045], ["Ge", 0.9315, 0.8331, 0.4979], ["O", 0.3436, 0.8685, 0.8474], ["Ge", 0.6972, 0.1427, 0.5779], ["O", 0.2075, 0.9149, 0.6766], ["Ge", 0.1146, 0.1988, 0.2628], ["Ge", 0.4441, 0.5673, 0.5366], ["Ge", 0.7061, 0.4071, 0.7948], ["Ge", 0.6768, 0.8327, 0.5548], ["O", 0.9186, 0.7218, 0.4105], ["O", 0.9504, 0.9187, 0.9993], ["O", 0.4644, 0.2352, 0.9892], ["O", 0.5976, 0.0466, 0.546], ["Ge", 0.6959, 0.8103, 0.8209], ["Ge", 0.9904, 0.6096, 0.3584], ["O", 0.8113, 0.1018, 0.1539], ["O", 0.9757, 0.8744, 0.2237], ["O", 0.4929, 0.4361, 0.5555], ["O", 0.4549, 0.2176, 0.4632], ["O", 0.0196, 0.0931, 0.2718], ["Ga", 0.3942, 0.1164, 0.5621], ["O", 0.0598, 0.1667, 0.5197], ["O", 0.2846, 0.5276, 0.3256], ["O", 0.651, 0.0327, 0.3195], ["O", 0.7497, 0.8979, 0.1415], ["Ge", 0.3034, 0.9774, 0.7644], ["Ge", 0.3407, 0.8027, 0.9729], ["O", 0.683, 0.1002, 0.7225], ["O", 0.3888, 0.005, 0.4647], ["O", 0.19, 0.9364, 0.2969], ["O", 0.5801, 0.0589, 0.099], ["O", 0.3508, 0.7491, 0.2634], ["O", 0.5577, 0.8152, 0.1844], ["O", 0.5712, 0.3653, 0.8073], ["Ge", 0.9605, 0.6204, 0.1039], ["O", 0.2038, 0.1908, 0.1486], ["O", 0.4717, 0.475, 0.9795], ["O", 0.303, 0.5783, 0.5506], ["O", 0.0686, 0.1845, 0.936], ["O", 0.2141, 0.7446, 0.9992], ["O", 0.3489, 0.3512, 0.8343], ["Ge", 0.9435, 0.2184, 0.582], ["Ge", 0.6907, 0.0299, 0.1857], ["O", 0.9191, 0.3453, 0.5282], ["O", 0.5743, 0.8468, 0.4621], ["Ge", 0.7541, 0.1662, 0.831], ["O", 0.2713, 0.1056, 0.8146], ["O", 0.0043, 0.9401, 0.4399], ["O", 0.9692, 0.2008, 0.723], ["O", 0.844, 0.2791, 0.2952], ["Ga", 0.2958, 0.2335, 0.7387], ["Ge", 0.1397, 0.6666, 0.9068], ["O", 0.8318, 0.8497, 0.8032], ["Ga", 0.6494, 0.7819, 0.0741], ["O", 0.181, 0.3777, 0.012], ["O", 0.4524, 0.5581, 0.1795], ["O", 0.031, 0.6149, 0.9812], ["O", 0.2577, 0.1836, 0.5923], ["O", 0.6521, 0.2769, 0.5723], ["O", 0.6389, 0.6342, 0.0583], ["O", 0.6312, 0.8749, 0.701], ["O", 0.7084, 0.4893, 0.6794], ["O", 0.6708, 0.6725, 0.8039], ["Ge", 0.5531, 0.1221, 0.9743], ["Ge", 0.1758, 0.2428, 0.4823], ["Ge", 0.0834, 0.8565, 0.7151], ["Ge", 0.4241, 0.8541, 0.1971], ["O", 0.5093, 0.6344, 0.6438], ["O", 0.3618, 0.8972, 0.0763], ["Ga", 0.5554, 0.0091, 0.7291], ["Ge", 0.9096, 0.9513, 0.8669], ["O", 0.4416, 0.7027, 0.9808], ["Ga", 0.9345, 0.3608, 0.3806], ["O", 0.974, 0.3859, 0.8872], ["Ge", 0.035, 0.2705, 0.8252], ["O", 0.7882, 0.2911, 0.7721], ["O", 0.8503, 0.0794, 0.8834], ["O", 0.0357, 0.6385, 0.2233], ["Ga", 0.2201, 0.4228, 0.8763], ["Ge", 0.4727, 0.3537, 0.9092], ["O", 0.0866, 0.7497, 0.8068], ["Ge", 0.5039, 0.5932, 0.0515], ["O", 0.0082, 0.7968, 0.6114], ["O", 0.2248, 0.1599, 0.3653], ["O", 0.6683, 0.197, 0.9364], ["O", 0.0142, 0.2611, 0.1482], ["O", 0.0837, 0.3071, 0.3543], ["O", 0.8967, 0.4934, 0.0971], ["O", 0.8036, 0.892, 0.5285], ["Ge", 0.2208, 0.5117, 0.4529], ["O", 0.6534, 0.8568, 0.9449], ["O", 0.4457, 0.2251, 0.6765], ["O", 0.4821, 0.6135, 0.407], ["Ge", 0.5092, 0.2988, 0.5644], ["Ge", 0.868, 0.2327, 0.1663], ["Ga", 0.2986, 0.0202, 0.348], ["O", 0.8246, 0.2934, 0.0446], ["O", 0.0199, 0.9672, 0.781], ["O", 0.9056, 0.4998, 0.3461], ["Ge", 0.1249, 0.2546, 0.0471], ["O", 0.0971, 0.5799, 0.4494], ["O", 0.2157, 0.564, 0.8471], ["O", 0.7605, 0.4701, 0.9101], ["O", 0.8348, 0.1276, 0.5546], ["Ge", 0.8892, 0.8644, 0.1148]]}, "structure_after_r2scan": {"lattice_angstrom": [[12.21, 0.28, 0.029], [0.28, 12.316, 0.072], [0.029, 0.072, 12.148]], "sites_fractional": [["O", 0.4353, 0.96, 0.276], ["O", 0.4168, 0.0006, 0.6726], ["O", 0.2152, 0.381, 0.5035], ["O", 0.7236, 0.6982, 0.5809], ["Ge", 0.6468, 0.621, 0.671], ["O", 0.5285, 0.0251, 0.8725], ["O", 0.1555, 0.324, 0.7714], ["Ge", 0.0551, 0.9609, 0.3049], ["Ge", 0.8607, 0.4201, 0.9755], ["Ge", 0.3985, 0.6037, 0.2928], ["O", 0.8438, 0.7328, 0.1055], ["Ga", 0.5401, 0.9834, 0.4035], ["Ge", 0.9345, 0.8373, 0.497], ["O", 0.3455, 0.8676, 0.8493], ["Ge", 0.6992, 0.1433, 0.5803], ["O", 0.2113, 0.9187, 0.6731], ["Ge", 0.112, 0.1997, 0.2628], ["Ge", 0.4409, 0.5634, 0.5409], ["Ge", 0.6999, 0.404, 0.7882], ["Ge", 0.6826, 0.8349, 0.5597], ["O", 0.9142, 0.7311, 0.407], ["O", 0.9508, 0.904, 0.9956], ["O", 0.455, 0.2286, 0.981], ["O", 0.5984, 0.0506, 0.5525], ["Ge", 0.6988, 0.8068, 0.8247], ["Ge", 0.9836, 0.6136, 0.3584], ["O", 0.8074, 0.1157, 0.1556], ["O", 0.9889, 0.8746, 0.216], ["O", 0.473, 0.4351, 0.5952], ["O", 0.4511, 0.2312, 0.4674], ["O", 0.0197, 0.0954, 0.2695], ["Ga", 0.3957, 0.1219, 0.5613], ["O", 0.0619, 0.1683, 0.5173], ["O", 0.2829, 0.5271, 0.3211], ["O", 0.6495, 0.0478, 0.325], ["O", 0.7538, 0.9132, 0.1542], ["Ge", 0.3051, 0.9768, 0.7635], ["Ge", 0.3464, 0.7966, 0.9738], ["O", 0.6873, 0.1005, 0.7255], ["O", 0.3957, 0.0162, 0.4596], ["O", 0.1955, 0.9368, 0.2987], ["O", 0.5758, 0.0619, 0.105], ["O", 0.3646, 0.7418, 0.2705], ["O", 0.5754, 0.7932, 0.1894], ["O", 0.5694, 0.3542, 0.8003], ["Ge", 0.95, 0.624, 0.1021], ["O", 0.2008, 0.1878, 0.1463], ["O", 0.4771, 0.4653, 0.9767], ["O", 0.2984, 0.584, 0.5455], ["O", 0.0639, 0.1875, 0.9354], ["O", 0.2187, 0.7449, 0.0034], ["O", 0.3447, 0.3523, 0.83], ["Ge", 0.9425, 0.2182, 0.5803], ["Ge", 0.6914, 0.0427, 0.1899], ["O", 0.9128, 0.347, 0.5298], ["O", 0.5829, 0.8503, 0.4625], ["Ge", 0.753, 0.1646, 0.8364], ["O", 0.27, 0.1044, 0.8159], ["O", 0.0005, 0.9439, 0.4351], ["O", 0.9713, 0.1998, 0.7217], ["O", 0.837, 0.2928, 0.2939], ["Ga", 0.2935, 0.2326, 0.741], ["Ge", 0.1403, 0.6734, 0.9121], ["O", 0.833, 0.8457, 0.7992], ["Ga", 0.6721, 0.7552, 0.0811], ["O", 0.1732, 0.3777, 0.0116], ["O", 0.4543, 0.5476, 0.1748], ["O", 0.0205, 0.6388, 0.9801], ["O", 0.2572, 0.1886, 0.5929], ["O", 0.65, 0.2782, 0.5758], ["O", 0.6457, 0.6127, 0.0571], ["O", 0.6329, 0.8754, 0.7037], ["O", 0.7007, 0.4879, 0.6723], ["O", 0.6675, 0.6728, 0.8028], ["Ge", 0.5511, 0.1174, 0.9745], ["Ge", 0.1745, 0.2468, 0.4799], ["Ge", 0.0894, 0.8593, 0.7096], ["Ge", 0.4412, 0.8396, 0.2002], ["O", 0.5088, 0.6433, 0.6345], ["O", 0.3758, 0.8845, 0.079], ["Ga", 0.5572, 0.0143, 0.7242], ["Ge", 0.9085, 0.9445, 0.8636], ["O", 0.446, 0.6906, 0.9715], ["Ga", 0.9276, 0.3674, 0.3812], ["O", 0.9687, 0.3926, 0.8802], ["Ge", 0.0311, 0.2737, 0.8221], ["O", 0.7886, 0.2878, 0.7763], ["O", 0.8501, 0.0736, 0.8888], ["O", 0.0274, 0.6362, 0.2202], ["Ga", 0.2131, 0.4227, 0.8751], ["Ge", 0.47, 0.3481, 0.9036], ["O", 0.0946, 0.7556, 0.8055], ["Ge", 0.5096, 0.582, 0.0469], ["O", 0.021, 0.7969, 0.6043], ["O", 0.2252, 0.1603, 0.3631], ["O", 0.6651, 0.1938, 0.943], ["O", 0.0095, 0.2668, 0.1484], ["O", 0.0788, 0.3096, 0.3534], ["O", 0.8893, 0.5007, 0.0876], ["O", 0.8069, 0.8962, 0.5376], ["Ge", 0.2192, 0.5141, 0.4501], ["O", 0.6688, 0.8426, 0.9573], ["O", 0.4471, 0.2156, 0.6825], ["O", 0.4874, 0.5831, 0.4061], ["Ge", 0.5055, 0.3006, 0.5749], ["Ge", 0.8629, 0.2435, 0.1654], ["Ga", 0.304, 0.0183, 0.3428], ["O", 0.8201, 0.3014, 0.0397], ["O", 0.0155, 0.9666, 0.7741], ["O", 0.8977, 0.5086, 0.3509], ["Ge", 0.1198, 0.2556, 0.0458], ["O", 0.0932, 0.5845, 0.4475], ["O", 0.212, 0.5645, 0.8547], ["O", 0.7491, 0.4732, 0.9007], ["O", 0.8372, 0.1288, 0.5512], ["Ge", 0.8875, 0.8717, 0.1189]]}, "run_times": ["r²SCAN and HSE06 on the channel's crystal in our DFT code (4 atoms): 11 s on 16 vCPUs (Intel Xeon).", "melt, quench and vibrations of the glass with PET-MAD, 6 runs (116 atoms): 2,028 to 2,430 s each on 4 vCPUs (AMD EPYC).", "r²SCAN relaxation of the glass in our DFT code, 6 runs (116 atoms): 195 to 806 s each on 16 vCPUs (Intel Xeon).", "levels of the glass in our DFT code, once with HSE06 and twice with dielectric-dependent PBE0, 6 runs (116 atoms): 543 to 929 s each on 16 vCPUs (AMD EPYC, Intel Xeon).", "melt and quench of the insulator on the channel with PET-MAD, 10 runs (293 atoms): 1,124 to 2,746 s each on 16 vCPUs (AMD EPYC).", "r²SCAN relaxation of the stack in our DFT code, 10 runs (383 atoms): 387 to 707 s each on 16 vCPUs (Intel Xeon)."]}